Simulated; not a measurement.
{"series": "ZrO2 with 1 X on cation sites, in a cell of 32 formula units, stress-free", "what_changes": "the element X", "about": "These values are gathered from the members' own records, and the series may have further members that aren't given here. A pair of members is compared in the methods that have both. The methods disagree on it if two put it in opposite orders, each by more than any stated margin, and it's otherwise too close to tell if one is within that margin. Signs are counted likewise. A percentage is null where the mean size is within the margin. Agreement between methods doesn't show that they're right.", "quantities": [{"quantity": "the monoclinic (P2₁/c) phase's energy over the polar phase's, in meV per formula unit", "methods_and_checks": ["DFT, from structures that the learned potential PET-MAD proposed. Each semilocal functional has its own relaxations, and any other method is a single point on those of r²SCAN+rVV10. The nearest checks against measurements follow, for r²SCAN+rVV10. The tetragonal phase's energy over the monoclinic's at 0 K, against the heats of that change in hot HfO2 and ZrO2: 28% too high on 2 values (mark 30%); the change is 98% off. This missed our marks. Whether the dopants with which one lab found a high remanent polarisation (Y, La, Sr, Ba, Nd, Sm and Er) favour polar over monoclinic HfO2, at 6.25%, more than those with a low one (Al, Ga, In, Mg, Co and Ni): 42 of 42 pairs go the right way. This met our marks. The order within either group wasn't tested. Which way HfO2's phases move with more Y, Sr, Ba, Mg or Ce, against experiment: 5 of 6 go the right way. This met our marks. The wrong one is Mg's."], "members": [{"member": "Si", "r²SCAN+rVV10": -31.4, "r²SCAN": -47.7, "PBEsol": -49.8, "LDA": -37.2, "HSE06": -61.8}, {"member": "Ge", "r²SCAN+rVV10": -30.9, "r²SCAN": -46.6, "PBEsol": -49.3, "LDA": -37.1, "HSE06": -59.2}, {"member": "Ce", "r²SCAN+rVV10": -27.6, "r²SCAN": -43.8, "PBEsol": -46.3, "LDA": -32.6, "HSE06": -55.7}, {"member": "Ti", "r²SCAN+rVV10": -35.5, "r²SCAN": -51.3, "PBEsol": -54.2, "LDA": -41.3, "HSE06": -63.1}, {"member": "Sn", "r²SCAN+rVV10": -31.9, "r²SCAN": -48.0, "PBEsol": -50.0, "LDA": -36.9, "HSE06": -59.7}, {"member": "C", "r²SCAN+rVV10": -35.7, "r²SCAN": -52.4, "PBEsol": -54.0, "LDA": -40.5, "HSE06": -66.9}, {"member": "Te", "r²SCAN+rVV10": -35.0, "r²SCAN": -52.0, "PBEsol": -53.7, "LDA": -40.4, "HSE06": -65.6}], "agreement": {"margin": 2.0, "all methods": {"on_each_member's_sign": {"agree": 7, "disagree": 0}, "on_each_pair's_order": {"agree": 14, "disagree": 0, "too_close_to_tell": 7}}, "r²SCAN against r²SCAN+rVV10": {"on_each_member's_sign": {"agree": 7, "disagree": 0}, "on_each_pair's_order": {"agree": 15, "disagree": 0, "too_close_to_tell": 6}, "mean_difference": -16.3, "mean_absolute_difference_as_percent_of_the_mean_size": 49.9, "mean_absolute_difference_in_changes_between_members_as_percent_of_their_mean_size": 15.9}, "PBEsol against r²SCAN+rVV10": {"on_each_member's_sign": {"agree": 7, "disagree": 0}, "on_each_pair's_order": {"agree": 15, "disagree": 0, "too_close_to_tell": 6}, "mean_difference": -18.5, "mean_absolute_difference_as_percent_of_the_mean_size": 56.7, "mean_absolute_difference_in_changes_between_members_as_percent_of_their_mean_size": 7.8}, "LDA against r²SCAN+rVV10": {"on_each_member's_sign": {"agree": 7, "disagree": 0}, "on_each_pair's_order": {"agree": 15, "disagree": 0, "too_close_to_tell": 6}, "mean_difference": -5.43, "mean_absolute_difference_as_percent_of_the_mean_size": 16.7, "mean_absolute_difference_in_changes_between_members_as_percent_of_their_mean_size": 17.8}, "HSE06 against r²SCAN+rVV10": {"on_each_member's_sign": {"agree": 7, "disagree": 0}, "on_each_pair's_order": {"agree": 14, "disagree": 0, "too_close_to_tell": 7}, "mean_difference": -29.1, "mean_absolute_difference_as_percent_of_the_mean_size": 89.5, "mean_absolute_difference_in_changes_between_members_as_percent_of_their_mean_size": 50.4}}}, {"quantity": "the tetragonal (P4₂/nmc) phase's energy over the polar phase's, in meV per formula unit", "methods_and_checks": ["DFT, from structures that the learned potential PET-MAD proposed. Each semilocal functional has its own relaxations, and any other method is a single point on those of r²SCAN+rVV10. The nearest checks against measurements follow, for r²SCAN+rVV10. The tetragonal phase's energy over the monoclinic's at 0 K, against the heats of that change in hot HfO2 and ZrO2: 28% too high on 2 values (mark 30%); the change is 98% off. This missed our marks. Whether the dopants with which one lab found a high remanent polarisation (Y, La, Sr, Ba, Nd, Sm and Er) favour polar over monoclinic HfO2, at 6.25%, more than those with a low one (Al, Ga, In, Mg, Co and Ni): 42 of 42 pairs go the right way. This met our marks. The order within either group wasn't tested. Which way HfO2's phases move with more Y, Sr, Ba, Mg or Ce, against experiment: 5 of 6 go the right way. This met our marks. The wrong one is Mg's."], "members": [{"member": "Si", "r²SCAN+rVV10": -19.8, "r²SCAN": -14.7, "PBEsol": -13.6, "LDA": -31.9, "HSE06": -12.1}, {"member": "Ge", "r²SCAN+rVV10": -2.2, "r²SCAN": 2.3, "PBEsol": 0.2, "LDA": -17.9, "HSE06": 3.6}, {"member": "Ce", "r²SCAN+rVV10": 21.2, "r²SCAN": 25.3, "PBEsol": 19.7, "LDA": 2.8, "HSE06": 26.7}, {"member": "Ti", "r²SCAN+rVV10": 21.1, "r²SCAN": 24.0, "PBEsol": 21.2, "LDA": 6.9, "HSE06": 24.8}, {"member": "Sn", "r²SCAN+rVV10": 26.2, "r²SCAN": 29.4, "PBEsol": 24.9, "LDA": 9.6, "HSE06": 30.2}, {"member": "C", "r²SCAN+rVV10": 22.4, "r²SCAN": 26.8, "PBEsol": 24.0, "LDA": 8.5, "HSE06": 28.3}, {"member": "Te", "r²SCAN+rVV10": 38.1, "r²SCAN": 40.7, "PBEsol": 34.8, "LDA": 18.8, "HSE06": 42.1}], "agreement": {"margin": 2.0, "all methods": {"on_each_member's_sign": {"agree": 6, "disagree": 1}, "on_each_pair's_order": {"agree": 17, "disagree": 0, "too_close_to_tell": 4}}, "r²SCAN against r²SCAN+rVV10": {"on_each_member's_sign": {"agree": 6, "disagree": 1}, "on_each_pair's_order": {"agree": 18, "disagree": 0, "too_close_to_tell": 3}, "mean_difference": 3.83, "mean_absolute_difference_as_percent_of_the_mean_size": 17.7, "mean_absolute_difference_in_changes_between_members_as_percent_of_their_mean_size": 5.1}, "PBEsol against r²SCAN+rVV10": {"on_each_member's_sign": {"agree": 6, "disagree": 0, "too_close_to_tell": 1}, "on_each_pair's_order": {"agree": 17, "disagree": 0, "too_close_to_tell": 4}, "mean_difference": 0.6, "mean_absolute_difference_as_percent_of_the_mean_size": 10.9, "mean_absolute_difference_in_changes_between_members_as_percent_of_their_mean_size": 16.9}, "LDA against r²SCAN+rVV10": {"on_each_member's_sign": {"agree": 7, "disagree": 0}, "on_each_pair's_order": {"agree": 17, "disagree": 0, "too_close_to_tell": 4}, "mean_difference": -15.7, "mean_absolute_difference_as_percent_of_the_mean_size": 73.0, "mean_absolute_difference_in_changes_between_members_as_percent_of_their_mean_size": 14.2}, "HSE06 against r²SCAN+rVV10": {"on_each_member's_sign": {"agree": 6, "disagree": 1}, "on_each_pair's_order": {"agree": 17, "disagree": 0, "too_close_to_tell": 4}, "mean_difference": 5.23, "mean_absolute_difference_as_percent_of_the_mean_size": 24.2, "mean_absolute_difference_in_changes_between_members_as_percent_of_their_mean_size": 7.6}}}, {"quantity": "the polar phase's gap, in eV", "methods_and_checks": ["DFT, from structures that the learned potential PET-MAD proposed. Each semilocal functional has its own relaxations, and any other method is a single point on those of r²SCAN+rVV10. The gap counts a defect's level. The nearest checks against measurements follow. The HSE06 gap, against a film of Hf0.5Zr0.5O2: 6% too high on 1 value (mark 10%). This met our marks."], "members": [{"member": "Si", "r²SCAN+rVV10": 4.39, "r²SCAN": 4.41, "PBEsol": 3.83, "LDA": 3.84, "HSE06": 5.52}, {"member": "Ge", "r²SCAN+rVV10": 4.33, "r²SCAN": 4.35, "PBEsol": 3.71, "LDA": 3.73, "HSE06": 5.46}, {"member": "Ce", "r²SCAN+rVV10": 2.41, "r²SCAN": 2.36, "PBEsol": 2.13, "LDA": 2.19, "HSE06": 4.03}, {"member": "Ti", "r²SCAN+rVV10": 3.43, "r²SCAN": 3.44, "PBEsol": 3.04, "LDA": 3.06, "HSE06": 4.7}, {"member": "Sn", "r²SCAN+rVV10": 4.23, "r²SCAN": 4.24, "PBEsol": 3.6, "LDA": 3.65, "HSE06": 5.33}, {"member": "C", "r²SCAN+rVV10": 4.11, "r²SCAN": 4.14, "PBEsol": 3.59, "LDA": 3.55, "HSE06": 5.23}, {"member": "Te", "r²SCAN+rVV10": 3.56, "r²SCAN": 3.6, "PBEsol": 3.19, "LDA": 3.16, "HSE06": 4.46}], "agreement": {"margin": 0.03, "all methods": {"on_each_member's_sign": {"agree": 7, "disagree": 0}, "on_each_pair's_order": {"agree": 19, "disagree": 1, "too_close_to_tell": 1}}, "r²SCAN against r²SCAN+rVV10": {"on_each_member's_sign": {"agree": 7, "disagree": 0}, "on_each_pair's_order": {"agree": 21, "disagree": 0}, "mean_difference": 0.0114, "mean_absolute_difference_as_percent_of_the_mean_size": 0.7, "mean_absolute_difference_in_changes_between_members_as_percent_of_their_mean_size": 3.8}, "PBEsol against r²SCAN+rVV10": {"on_each_member's_sign": {"agree": 7, "disagree": 0}, "on_each_pair's_order": {"agree": 20, "disagree": 0, "too_close_to_tell": 1}, "mean_difference": -0.481, "mean_absolute_difference_as_percent_of_the_mean_size": 12.7, "mean_absolute_difference_in_changes_between_members_as_percent_of_their_mean_size": 20.5}, "LDA against r²SCAN+rVV10": {"on_each_member's_sign": {"agree": 7, "disagree": 0}, "on_each_pair's_order": {"agree": 21, "disagree": 0}, "mean_difference": -0.469, "mean_absolute_difference_as_percent_of_the_mean_size": 12.4, "mean_absolute_difference_in_changes_between_members_as_percent_of_their_mean_size": 20.5}, "HSE06 against r²SCAN+rVV10": {"on_each_member's_sign": {"agree": 7, "disagree": 0}, "on_each_pair's_order": {"agree": 20, "disagree": 1}, "mean_difference": 1.18, "mean_absolute_difference_as_percent_of_the_mean_size": 31.3, "mean_absolute_difference_in_changes_between_members_as_percent_of_their_mean_size": 29.8}}}, {"quantity": "the barrier to uniform reversal by the tetragonal structure, in meV per formula unit", "methods_and_checks": ["DFT, from structures that the learned potential PET-MAD proposed. Each semilocal functional has its own relaxations, and any other method is a single point on those of r²SCAN+rVV10. A barrier is its top over the starting state, so it leaves out the larger climb from any lower structure on the way. Barriers have no measured values. The nearest checks against measurements follow, for r²SCAN+rVV10. The steepest slope of a uniform reversal's energy against its polarisation, on the route where it's least, against the coercive fields along c of (111) HfO2 films with Ce, Y or Zr: 7.7 times as large on 5 values (mark 50%). This missed our marks. Films switch by nuclei and moving walls."], "members": [{"member": "Si", "note": "Its own record lists a doubt. In r²SCAN+rVV10 the band by the tetragonal structure passes through a structure 20 meV per formula unit below both polar states. The barrier that is given counts from the start, and the climb out of that structure is larger.", "r²SCAN+rVV10": 8.8, "r²SCAN": 6.2, "PBEsol": 14.2, "LDA": 16.1, "HSE06": 7.1}, {"member": "Ge", "r²SCAN+rVV10": 21.9, "r²SCAN": 19.9, "PBEsol": 23.8, "LDA": 23.4, "HSE06": 19.6}, {"member": "Ce", "r²SCAN+rVV10": 36.7, "r²SCAN": 35.7, "PBEsol": 35.6, "LDA": 32.4, "HSE06": 35.9}, {"member": "Ti", "r²SCAN+rVV10": 37.3, "r²SCAN": 35.2, "PBEsol": 37.5, "LDA": 36.8, "HSE06": 35.0}, {"member": "Sn", "r²SCAN+rVV10": 40.9, "r²SCAN": 39.9, "PBEsol": 39.2, "LDA": 37.1, "HSE06": 39.4}, {"member": "C", "r²SCAN+rVV10": 80.2, "r²SCAN": 78.6, "PBEsol": 80.3, "LDA": 84.3, "HSE06": 84.1}, {"member": "Te", "r²SCAN+rVV10": 49.9, "r²SCAN": 48.9, "PBEsol": 47.0, "LDA": 43.4, "HSE06": 49.0}], "agreement": {"margin": 2.0, "all methods": {"on_each_member's_sign": {"agree": 7, "disagree": 0}, "on_each_pair's_order": {"agree": 19, "disagree": 0, "too_close_to_tell": 2}}, "r²SCAN against r²SCAN+rVV10": {"on_each_member's_sign": {"agree": 7, "disagree": 0}, "on_each_pair's_order": {"agree": 20, "disagree": 0, "too_close_to_tell": 1}, "mean_difference": -1.61, "mean_absolute_difference_as_percent_of_the_mean_size": 4.1, "mean_absolute_difference_in_changes_between_members_as_percent_of_their_mean_size": 2.9}, "PBEsol against r²SCAN+rVV10": {"on_each_member's_sign": {"agree": 7, "disagree": 0}, "on_each_pair's_order": {"agree": 19, "disagree": 0, "too_close_to_tell": 2}, "mean_difference": 0.271, "mean_absolute_difference_as_percent_of_the_mean_size": 4.8, "mean_absolute_difference_in_changes_between_members_as_percent_of_their_mean_size": 12.2}, "LDA against r²SCAN+rVV10": {"on_each_member's_sign": {"agree": 7, "disagree": 0}, "on_each_pair's_order": {"agree": 19, "disagree": 0, "too_close_to_tell": 2}, "mean_difference": -0.314, "mean_absolute_difference_as_percent_of_the_mean_size": 10.2, "mean_absolute_difference_in_changes_between_members_as_percent_of_their_mean_size": 23.1}, "HSE06 against r²SCAN+rVV10": {"on_each_member's_sign": {"agree": 7, "disagree": 0}, "on_each_pair's_order": {"agree": 20, "disagree": 0, "too_close_to_tell": 1}, "mean_difference": -0.8, "mean_absolute_difference_as_percent_of_the_mean_size": 4.9, "mean_absolute_difference_in_changes_between_members_as_percent_of_their_mean_size": 8.2}}}, {"quantity": "the barrier to uniform reversal across the cation planes, in meV per formula unit", "methods_and_checks": ["DFT, from structures that the learned potential PET-MAD proposed. Each semilocal functional has its own relaxations, and any other method is a single point on those of r²SCAN+rVV10. A barrier is its top over the starting state, so it leaves out the larger climb from any lower structure on the way. Barriers have no measured values. The nearest checks against measurements follow, for r²SCAN+rVV10. The steepest slope of a uniform reversal's energy against its polarisation, on the route where it's least, against the coercive fields along c of (111) HfO2 films with Ce, Y or Zr: 7.7 times as large on 5 values (mark 50%). This missed our marks. Films switch by nuclei and moving walls."], "members": [{"member": "Si", "r²SCAN+rVV10": 142.6, "r²SCAN": 154.4, "PBEsol": 148.4, "LDA": 138.1, "HSE06": 175.0}, {"member": "Ge", "r²SCAN+rVV10": 134.2, "r²SCAN": 149.5, "PBEsol": 137.7, "LDA": 131.6, "HSE06": 171.6}, {"member": "Ce", "r²SCAN+rVV10": 128.7, "r²SCAN": 141.8, "PBEsol": 134.4, "LDA": 130.8, "HSE06": 162.9}, {"member": "Ti", "r²SCAN+rVV10": 122.9, "r²SCAN": 136.3, "PBEsol": 128.0, "LDA": 124.0, "HSE06": 156.6}, {"member": "Sn", "r²SCAN+rVV10": 129.4, "r²SCAN": 143.0, "PBEsol": 134.9, "LDA": 130.6, "HSE06": 164.1}, {"member": "C", "note": "Its own record lists a doubt. In LDA the band across the cation planes settled on another way than in r²SCAN+rVV10, so its top (144.4 meV per formula unit) isn't counted as this route's barrier.", "r²SCAN+rVV10": 188.8, "r²SCAN": 198.0, "PBEsol": 195.3, "HSE06": 222.9}, {"member": "Te", "r²SCAN+rVV10": 136.8, "r²SCAN": 148.3, "PBEsol": 140.3, "LDA": 137.7, "HSE06": 168.5}], "agreement": {"margin": 2.0, "all methods": {"on_each_member's_sign": {"agree": 7, "disagree": 0}, "on_each_pair's_order": {"agree": 16, "disagree": 1, "too_close_to_tell": 4}}, "r²SCAN against r²SCAN+rVV10": {"on_each_member's_sign": {"agree": 7, "disagree": 0}, "on_each_pair's_order": {"agree": 19, "disagree": 0, "too_close_to_tell": 2}, "mean_difference": 12.6, "mean_absolute_difference_as_percent_of_the_mean_size": 8.9, "mean_absolute_difference_in_changes_between_members_as_percent_of_their_mean_size": 10.3}, "PBEsol against r²SCAN+rVV10": {"on_each_member's_sign": {"agree": 7, "disagree": 0}, "on_each_pair's_order": {"agree": 20, "disagree": 0, "too_close_to_tell": 1}, "mean_difference": 5.09, "mean_absolute_difference_as_percent_of_the_mean_size": 3.6, "mean_absolute_difference_in_changes_between_members_as_percent_of_their_mean_size": 6.1}, "HSE06 against r²SCAN+rVV10": {"on_each_member's_sign": {"agree": 7, "disagree": 0}, "on_each_pair's_order": {"agree": 19, "disagree": 1, "too_close_to_tell": 1}, "mean_difference": 34.0, "mean_absolute_difference_as_percent_of_the_mean_size": 24.2, "mean_absolute_difference_in_changes_between_members_as_percent_of_their_mean_size": 9.5}, "LDA against r²SCAN+rVV10": {"on_each_member's_sign": {"agree": 6, "disagree": 0}, "on_each_pair's_order": {"agree": 11, "disagree": 0, "too_close_to_tell": 4}, "mean_difference": -0.3, "mean_absolute_difference_as_percent_of_the_mean_size": 1.6, "mean_absolute_difference_in_changes_between_members_as_percent_of_their_mean_size": 35.0}}}, {"quantity": "the barrier on the lowest free path found, in meV per formula unit", "methods_and_checks": ["DFT, from structures that the learned potential PET-MAD proposed. Each semilocal functional has its own relaxations, and any other method is a single point on those of r²SCAN+rVV10. A barrier is its top over the starting state, so it leaves out the larger climb from any lower structure on the way. On a free path the rows of atoms needn't reverse in step, so its barrier depends on the cell's size. The main method is r²SCAN+rVV10. The other methods have only the saddle that is highest in the main one. Barriers have no measured values. The nearest checks against measurements follow, for r²SCAN+rVV10. The steepest slope of a uniform reversal's energy against its polarisation, on the route where it's least, against the coercive fields along c of (111) HfO2 films with Ce, Y or Zr: 7.7 times as large on 5 values (mark 50%). This missed our marks. Films switch by nuclei and moving walls."], "members": [{"member": "Si", "note": "Its own record lists a doubt. In PET-MAD the free path passes through a structure 12 meV per formula unit below both polar states. The barrier that is given counts from the start, and the climb out of that structure is larger.", "r²SCAN+rVV10": 2.5, "r²SCAN": 1.4, "PBEsol": 4.8, "LDA": 6.5, "HSE06": 1.1}, {"member": "Ge", "r²SCAN+rVV10": 17.6, "r²SCAN": 16.2, "PBEsol": 19.9, "LDA": 18.0, "HSE06": 15.7}, {"member": "Ce", "r²SCAN+rVV10": 36.0, "r²SCAN": 35.3, "PBEsol": 34.7, "LDA": 30.2, "HSE06": 34.9}, {"member": "Ti", "note": "Its rows are in step at its top.", "r²SCAN+rVV10": 35.8, "r²SCAN": 33.9, "PBEsol": 36.1, "LDA": 34.4, "HSE06": 33.1}, {"member": "Sn", "r²SCAN+rVV10": 38.6, "r²SCAN": 36.9, "PBEsol": 38.2, "LDA": 35.9, "HSE06": 36.4}, {"member": "C", "r²SCAN+rVV10": 64.9, "r²SCAN": 58.8, "PBEsol": 61.5, "LDA": 68.8, "HSE06": 56.9}, {"member": "Te", "r²SCAN+rVV10": 46.0, "r²SCAN": 45.4, "PBEsol": 44.0, "LDA": 38.9, "HSE06": 45.3}], "agreement": {"margin": 2.0, "all methods": {"on_each_member's_sign": {"agree": 6, "disagree": 0, "too_close_to_tell": 1}, "on_each_pair's_order": {"agree": 18, "disagree": 0, "too_close_to_tell": 3}}, "r²SCAN against r²SCAN+rVV10": {"on_each_member's_sign": {"agree": 6, "disagree": 0, "too_close_to_tell": 1}, "on_each_pair's_order": {"agree": 19, "disagree": 0, "too_close_to_tell": 2}, "mean_difference": -1.93, "mean_absolute_difference_as_percent_of_the_mean_size": 5.6, "mean_absolute_difference_in_changes_between_members_as_percent_of_their_mean_size": 7.9}, "PBEsol against r²SCAN+rVV10": {"on_each_member's_sign": {"agree": 7, "disagree": 0}, "on_each_pair's_order": {"agree": 20, "disagree": 0, "too_close_to_tell": 1}, "mean_difference": -0.314, "mean_absolute_difference_as_percent_of_the_mean_size": 5.0, "mean_absolute_difference_in_changes_between_members_as_percent_of_their_mean_size": 11.1}, "LDA against r²SCAN+rVV10": {"on_each_member's_sign": {"agree": 7, "disagree": 0}, "on_each_pair's_order": {"agree": 19, "disagree": 0, "too_close_to_tell": 2}, "mean_difference": -1.24, "mean_absolute_difference_as_percent_of_the_mean_size": 10.5, "mean_absolute_difference_in_changes_between_members_as_percent_of_their_mean_size": 22.6}, "HSE06 against r²SCAN+rVV10": {"on_each_member's_sign": {"agree": 6, "disagree": 0, "too_close_to_tell": 1}, "on_each_pair's_order": {"agree": 19, "disagree": 0, "too_close_to_tell": 2}, "mean_difference": -2.57, "mean_absolute_difference_as_percent_of_the_mean_size": 7.5, "mean_absolute_difference_in_changes_between_members_as_percent_of_their_mean_size": 10.5}}}, {"quantity": "the polarisation that reverses by the tetragonal structure, in μC/cm²", "methods_and_checks": ["DFT, from structures that the learned potential PET-MAD proposed. Each semilocal functional has its own relaxations, and any other method is a single point on those of r²SCAN+rVV10. The nearest checks against measurements follow, for r²SCAN+rVV10. The polarisation by the tetragonal route, against spontaneous ones inferred from Y-doped HfO2 films: 12% off on 3 values (mark 20%). This met our marks. That polarisation, against √3 times the remanent one of (111) HfO2 films with Ce, Y or Zr: 2.1 times as large on 5 values (mark 20%); the changes are 46% off; 2 of 2 go the right way. This missed our marks. A remanent value counts only the part of a film that is polar and switches."], "members": [{"member": "Si", "r²SCAN+rVV10": 47.5, "r²SCAN": 45.0, "PBEsol": 48.9, "LDA": 51.3}, {"member": "Ge", "r²SCAN+rVV10": 48.9, "r²SCAN": 46.7, "PBEsol": 50.0, "LDA": 52.4}, {"member": "Ce", "r²SCAN+rVV10": 52.4, "r²SCAN": 50.3, "PBEsol": 53.0, "LDA": 54.9}, {"member": "Ti", "r²SCAN+rVV10": 53.2, "r²SCAN": 50.5, "PBEsol": 54.1, "LDA": 56.6}, {"member": "Sn", "r²SCAN+rVV10": 52.7, "r²SCAN": 50.3, "PBEsol": 53.4, "LDA": 55.7}, {"member": "C", "r²SCAN+rVV10": 51.1, "r²SCAN": 49.4, "PBEsol": 51.8, "LDA": 53.4}, {"member": "Te", "r²SCAN+rVV10": 51.7, "r²SCAN": 49.7, "PBEsol": 52.4, "LDA": 54.4}], "agreement": {"margin": 0.3, "all methods": {"on_each_member's_sign": {"agree": 7, "disagree": 0}, "on_each_pair's_order": {"agree": 17, "disagree": 0, "too_close_to_tell": 4}}, "r²SCAN against r²SCAN+rVV10": {"on_each_member's_sign": {"agree": 7, "disagree": 0}, "on_each_pair's_order": {"agree": 17, "disagree": 0, "too_close_to_tell": 4}, "mean_difference": -2.23, "mean_absolute_difference_as_percent_of_the_mean_size": 4.4, "mean_absolute_difference_in_changes_between_members_as_percent_of_their_mean_size": 16.5}, "PBEsol against r²SCAN+rVV10": {"on_each_member's_sign": {"agree": 7, "disagree": 0}, "on_each_pair's_order": {"agree": 20, "disagree": 0, "too_close_to_tell": 1}, "mean_difference": 0.871, "mean_absolute_difference_as_percent_of_the_mean_size": 1.7, "mean_absolute_difference_in_changes_between_members_as_percent_of_their_mean_size": 13.1}, "LDA against r²SCAN+rVV10": {"on_each_member's_sign": {"agree": 7, "disagree": 0}, "on_each_pair's_order": {"agree": 20, "disagree": 0, "too_close_to_tell": 1}, "mean_difference": 3.03, "mean_absolute_difference_as_percent_of_the_mean_size": 5.9, "mean_absolute_difference_in_changes_between_members_as_percent_of_their_mean_size": 27.7}}}, {"quantity": "the polarisation that reverses across the cation planes, in μC/cm²", "methods_and_checks": ["DFT, from structures that the learned potential PET-MAD proposed. Each semilocal functional has its own relaxations, and any other method is a single point on those of r²SCAN+rVV10. The nearest checks against measurements follow, for r²SCAN+rVV10. The polarisation by the tetragonal route, against spontaneous ones inferred from Y-doped HfO2 films: 12% off on 3 values (mark 20%). This met our marks. That polarisation, against √3 times the remanent one of (111) HfO2 films with Ce, Y or Zr: 2.1 times as large on 5 values (mark 20%); the changes are 46% off; 2 of 2 go the right way. This missed our marks. A remanent value counts only the part of a film that is polar and switches."], "members": [{"member": "Si", "r²SCAN+rVV10": 72.6, "r²SCAN": 74.4, "PBEsol": 71.9, "LDA": 71.5}, {"member": "Ge", "r²SCAN+rVV10": 71.2, "r²SCAN": 72.8, "PBEsol": 70.7, "LDA": 70.2}, {"member": "Ce", "r²SCAN+rVV10": 67.2, "r²SCAN": 68.7, "PBEsol": 67.2, "LDA": 67.1}, {"member": "Ti", "r²SCAN+rVV10": 67.3, "r²SCAN": 69.3, "PBEsol": 66.9, "LDA": 66.3}, {"member": "Sn", "r²SCAN+rVV10": 67.4, "r²SCAN": 69.2, "PBEsol": 67.2, "LDA": 66.8}, {"member": "C", "r²SCAN+rVV10": 68.9, "r²SCAN": 70.0, "PBEsol": 68.8, "LDA": 69.0}, {"member": "Te", "r²SCAN+rVV10": 68.0, "r²SCAN": 69.4, "PBEsol": 67.8, "LDA": 67.7}], "agreement": {"margin": 0.3, "all methods": {"on_each_member's_sign": {"agree": 7, "disagree": 0}, "on_each_pair's_order": {"agree": 16, "disagree": 1, "too_close_to_tell": 4}}, "r²SCAN against r²SCAN+rVV10": {"on_each_member's_sign": {"agree": 7, "disagree": 0}, "on_each_pair's_order": {"agree": 16, "disagree": 0, "too_close_to_tell": 5}, "mean_difference": 1.6, "mean_absolute_difference_as_percent_of_the_mean_size": 2.3, "mean_absolute_difference_in_changes_between_members_as_percent_of_their_mean_size": 14.9}, "PBEsol against r²SCAN+rVV10": {"on_each_member's_sign": {"agree": 7, "disagree": 0}, "on_each_pair's_order": {"agree": 18, "disagree": 0, "too_close_to_tell": 3}, "mean_difference": -0.3, "mean_absolute_difference_as_percent_of_the_mean_size": 0.4, "mean_absolute_difference_in_changes_between_members_as_percent_of_their_mean_size": 12.2}, "LDA against r²SCAN+rVV10": {"on_each_member's_sign": {"agree": 7, "disagree": 0}, "on_each_pair's_order": {"agree": 18, "disagree": 0, "too_close_to_tell": 3}, "mean_difference": -0.571, "mean_absolute_difference_as_percent_of_the_mean_size": 0.9, "mean_absolute_difference_in_changes_between_members_as_percent_of_their_mean_size": 23.9}}}]}